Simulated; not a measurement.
{"formula": "Ag3SbS3", "space_group": "P2_1/c", "property": "Mössbauer parameters", "of": {"nucleus": "121Sb"}, "method": {"name": "r²SCAN", "program": "dft", "known_error": "In our tests its isomer shifts missed 16 measured ones by 0.5 mm/s on average, and its quadrupole couplings missed 83 measured ones of various elements, three of them Sb's, by 10% in the median."}, "notes": ["The parameters are for atoms at rest. Velocities are for the γ ray of 37.13 keV. The coupling is eQVzz, for the ground level's tabulated quadrupole moment Q of −543 mb (Stone, IAEA, INDC(NDS)-0833, 2021).", "The isomer shift is against InSb, from the density at the nucleus by a straight line that is fitted to the measured shifts of 16 sites. In our tests that line put InSb itself at +0.47 mm/s, and not at zero. How well it ranks similar crystals hasn't been tested.", "Spin–orbit coupling is left out, which can move the gradients at and beside Sb. In our tests it moved some heavy elements' by next to nothing, and Bi's in Bi₂Se₃ by over half.", "The remaining notes are on the crystal's structure and ground state.", "r²SCAN puts Cu's and Ag's filled d levels too high, so such a compound's gap is typically 0.6 to 1.1 eV too narrow, and can close."], "structure": {"cell": {"a": 6.91, "b": 16.024, "c": 6.275, "beta": 116.4}, "sites": [["Ag", "4e", 0.0161, 0.2428, 0.3038], ["Ag", "4e", 0.0959, 0.5999, 0.5344], ["Ag", "4e", 0.424, 0.1888, 0.202], ["Sb", "4e", 0.3018, 0.0527, 0.6727], ["S", "4e", 0.0367, 0.6359, 0.9487], ["S", "4e", 0.2752, 0.0556, 0.2651], ["S", "4e", 0.4517, 0.6689, 0.6355]], "relaxed_in": "r²SCAN", "starting_structure": "a measured one from the Crystallography Open Database"}, "values": {"sites": {"Sb": {"isomer_shift_mm_per_s": -4.25, "quadrupole_coupling_mm_per_s": 10.98, "Vzz_1e21_V_per_m2": -25.0, "asymmetry": 0.27, "Vzz_axis": "at 59° to its shortest bond (to S)"}}}, "ground_state": {"method": "r²SCAN", "program": "dft", "energy_above_hull_meV_per_atom": 0, "magnetic_order": "none"}, "notes_on_the_results": {"notes": ["By Löwdin's projections, Sb's valence shell holds 1.80 s and 2.48 p electrons, of which the p orbital along the axis of Vzz holds 1.01 electrons, and the two across it 0.73 each on average. These counts move charge from anions to cations, so they compare only between sites with like neighbours, and to about 0.03 electron. In our tests such counts followed large changes of a gradient, but not always those of about 10%. In a few test crystals an s electron was worth about −19 mm/s of shift, and a p electron +1."]}, "run_times": {"this_property": ["r²SCAN single point with electric field gradients (28 atoms, 72 k-points): 18 s on 16 vCPUs (AMD EPYC).", "r²SCAN single point (28 atoms, 72 k-points): 33 s on 16 vCPUs (AMD EPYC).", "Together these used 14 vCPU-minutes."]}}